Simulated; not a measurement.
{"formula": "MoCo3", "space_group": "P6_3/mmc", "property": "surface energy and work function", "of": {"face": "(0 0 0 1)", "termination": "MoCo3, with MoCo3 at 2.07 Å beneath it as cut"}, "method": {"name": "r²SCAN on a slab", "program": "dft", "known_error": "In our r²SCAN tests on four faces of Fe and Ni, work functions were 0.25 to 1.0 eV too low, and Fe's mean surface energy matched measurement; other magnets' are untested."}, "notes": ["The slab was started in the crystal's magnetic order, and no other was tried at the face.", "The surface stress is rough: in our test on one face of a metal, it went from 0.8 to 1.9 N/m with the mesh and the thickness.", "The moments are sizes, for each element's outermost atoms, however deep those lie. Each is within a sphere whose radius is about 0.4 of its atom's shortest bond, so a change in that bond at the face changes the value by that alone.", "The cut breaks 26.9 Co–Co (2.50 to 2.52 Å) and 26.9 Mo–Co (2.55 to 2.56 Å) bonds per nm², for the two new faces together.", "The slab is bare and stoichiometric. A learned potential (PET-OMat) chose its cut and starting positions, from which r²SCAN relaxed it. A reconstruction may have been missed, and no other thickness was tried.", "The remaining notes are on the crystal's structure and ground state.", "r²SCAN puts the magnetic metals Cr, Fe and Co too low in energy beside many of their compounds, so one that has been made can seem unstable, most of all where that element is among its competing phases.", "A non-collinear magnetic order, of which none was calculated, may be lower.", "r²SCAN can give a metal moments that are too large, or that the real one lacks, and can choose the wrong order."], "caution": "The crystal's structure or ground state is in some doubt; see the notes after the results.", "structure": {"cell": {"a": 5.076, "c": 4.132}, "sites": [["Mo", "2c", "1/3", "2/3", 0.25], ["Co", "6h", 0.8374, 0.6748, 0.25]], "relaxed_in": "r²SCAN", "starting_structure": "a measured one from the Crystallography Open Database", "slab": {"atoms": 48, "thickness_A": 12.4, "surface_cell": {"a": 5.12, "b": 8.72, "gamma": 90.0}}}, "values": {"surface_energy_J_per_m2": 2.66, "work_function_eV": 4.9, "tensile_surface_stress_averaged_over_directions_N_per_m": 1.9, "outer_atoms_move_out_from_slab_middle_A": {"Mo": -0.12, "Co": -0.02}, "moment_within_spheres_of_topmost_atoms_μB": {"Co": 1.54}, "their_moment_within_spheres_in_the_crystal_μB": {"Co": 1.26}}, "ground_state": {"method": "r²SCAN", "program": "dft", "energy_above_hull_meV_per_atom": 102, "magnetic_order": "antiferromagnetic"}, "notes_on_the_results": {"notes": ["The remaining notes are on the crystal's structure and ground state.", "In its magnetic order, a distortion strains the crystal by up to 0.9% and shifts atoms by up to 0.01 Å, which is averaged out in the structure that is given."]}, "run_times": {"this_property": ["The learned potential PET-OMat, first guess at the structure, which DFT may not use (16 atoms): 11 s on 4 vCPUs (AMD EPYC).", "The learned potential PET-OMat, screening and relaxations of candidate slabs, 3 runs (at most 96 atoms): from 27 s (1 face) to 2.7 min (9 faces) on 16 vCPUs, summing to 3.6 min.", "r²SCAN relaxation in a fixed cell, 4 runs (spin-polarised, cell with vacuum): from 6.5 min (48 atoms, 40 k-points, 4 steps) to 33 min (64 atoms, 24 k-points, 7 steps) on 16 vCPUs, summing to 77 min.", "r²SCAN single point, 5 runs (spin-polarised): from 72 s (16 atoms, 1,232 k-points) to 10 min (48 atoms, 77 k-points, cell with vacuum) on 16 vCPUs, summing to 21 min.", "r²SCAN single point, 2 runs (64 atoms, 54 k-points, spin-polarised, cell with vacuum): 16 to 17 min each on 32 vCPUs (AMD EPYC).", "Together these used 45 vCPU-hours.", "These runs were for 4 cuts of its faces together."]}}